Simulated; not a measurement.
{"formula": "Na2PaGeTe4", "space_group": "P2/m", "property": "magnetic ground state among collinear orders", "method": {"name": "r²SCAN+rVV10", "program": "dft", "known_error": "On compounds of Ce, Yb and the actinides in our tests, it told rightly whether a magnet has a net moment or is an antiferromagnet in 29 of 41, and gave moments to 30 of 43 that have no magnetic order. Its competing phases and elements may have used any of our builds. Put on one zero, their energies agreed within 0.13 meV per atom in nine of ten, but about one magnetic run in fifty ended in another state."}, "notes": ["The moments are spins alone, and a site's is that within a sphere whose radius is about 0.4 of its atom's shortest bond.", "A partly filled 5f shell has several states in r²SCAN, and a calculation can end in one that is up to 0.1 eV per atom above the lowest, with another gap and another ranking of the magnetic orders.", "The moments on protactinium are the spins alone, without the orbital moment, which opposes the spin and is usually as large or larger. The real moments on protactinium, and their order, may be quite different, or they may vanish.", "Spin–orbit coupling, which is left out, splits the 5f bands of protactinium, and may change the band gap markedly.", "With moments on an open 5f shell, the gap in r²SCAN+rVV10 was typically one to two thirds of HSE06's in our tests, both without spin–orbit coupling, which may narrow them."], "caution": "Some of these results are doubtful; see the notes after them.", "values": {"magnetic_order": "antiferromagnetic", "kind_of_order_is_decided_in_this_method": true, "net_moment_μB_per_formula_unit": 0.0, "site_moments_μB": {"Pa": [1.06, -1.06]}, "list_of_orders": [{"order": "the ground state's order (spins opposed in all of the Pa–Pa pairs at 4.42 Å, none at 7.66 Å and none at 7.72 Å)", "energy_meV_per_magnetic_atom": -2.9}, {"order": "spins opposed in all of the Pa–Pa pairs at 4.42 Å, none at 7.66 Å and all at 7.72 Å", "energy_meV_per_magnetic_atom": -2.5}, {"order": "spins opposed in all of the Pa–Pa pairs at 4.42 Å, all at 7.66 Å and none at 7.72 Å", "energy_meV_per_magnetic_atom": -2.4}, {"order": "spins opposed in all of the Pa–Pa pairs at 4.42 Å, all at 7.66 Å and all at 7.72 Å", "energy_meV_per_magnetic_atom": -1.8}, {"order": "parallel spins", "energy_meV_per_magnetic_atom": 0}]}, "structure": {"cell": {"a": 7.663, "b": 4.422, "c": 7.715, "beta": 108.76}, "sites": [["Na", "1a", 0, 0, 0], ["Na", "1e", 0.5, 0.5, 0], ["Pa", "1f", 0, 0.5, 0.5], ["Ge", "1g", 0.5, 0, 0.5], ["Te", "2m", 0.2515, 0, 0.7338], ["Te", "2n", 0.2609, 0.5, 0.273]], "relaxed_in": "r²SCAN+rVV10", "starting_structure": "a calculated one from the Alexandria database"}, "ground_state": {"method": "r²SCAN+rVV10", "program": "dft", "energy_above_hull_meV_per_atom": null}, "notes_on_the_results": {"notes": ["By their coarse meshes of k-points, the list's energies can be several meV off.", "Spins are opposed in all of the Pa–Pa pairs at 4.42 Å. The spins form alternating (010) layers, 4.4 Å apart.", "This is the lowest state found from nine collinear starts. The list's distances and energies, per Pa, are from rougher runs with fewer k-points, on the structure relaxed from parallel spins. With the full k-points, and relaxed only where that promised a gain, this state lies 2.9 meV per Pa below parallel spins. Relaxing this order promised next to no gain, so its structure is the one to which the parallel start relaxed. The list leaves out further states, from −0.6 up.", "The f electrons can settle in several states here, and a plain start needn't reach the lowest. So after a first relaxation and search of the magnetic orders, the DFT code searched for it, on coarse settings and with no symmetry imposed. The r²SCAN+rVV10 structure and order were then found again, starting from that search's orbitals. A lower state may still exist, as in a larger cell. The starts and orders that this record tells of are the second search's. Each search of the orbitals was also tried with a negligible U, of 10⁻⁶ eV, which can change where it ends. The crystal isn't compared with competing phases, since their orbitals weren't searched in that way. The ground state wasn't run with spin–orbit coupling, since such a run can't be started from chosen orbitals here."]}}